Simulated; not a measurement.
{"formula": "Nd2CoPtO6", "space_group": "P2_1/c", "property": "relaxed structure and formation energy", "method": {"name": "r²SCAN+U (U = 2.3 eV on Co)", "program": "our DFT code", "known_error": "On oxides and halides with a U in our tests, it missed measured formation enthalpies by 0.03 eV per atom and volumes by 1% on average. Its competing phases and elements may have used any of our builds. Put on one zero, their energies agreed within 0.13 meV per atom in nine of ten, but about one magnetic run in fifty ended in another state."}, "notes": ["A learned potential took the relaxation's first steps, and DFT finished it. No distortion of lower symmetry was looked for, except any that an order of spins or orbitals brings, so the crystal may be unstable against one.", "The values with spin–orbit coupling rest on a further run, with no atom moved and the spins started along c. All the others leave it out.", "The hull is built from a list of measured and predicted phases of these elements, in the same method. Most of those were relaxed by a learned potential and then loosely by DFT, which in a few left the potential's cell as it was.", "The energies of the metals with a U, and of O₂, F₂ and Cl₂, each have a shift that is fitted to measured formation enthalpies.", "A label such as O1 counts that element's sites, in the structure's order.", "The formation energy is relative to double hcp Nd, Co's fitted energy, fcc Pt and O₂'s fitted energy.", "Our list of phases has no other structure of this formula, so none was compared.", "Nd is calculated as trivalent, with its 4f electrons held in the core, so their moment and levels are left out. Its PAW file is pslibrary's, regenerated with an added f projector that was set by agreement with VASP.", "Holding 4f in the core leaves false steps in formation energy from one lanthanide to the next. In our tests against measurement, and relative to La₂O₃, the sesquioxides in plain r²SCAN are bound too weakly by 0.4 eV for each Pr, 0.25 for Nd and 0.1 for Sm, and too strongly by up to 0.1 for Tb to Er and 0.2 for Tm. Gd's and Lu's, with 4f in the valence, are 0.15 and 0.2 too weak on that scale. The steps are smaller in alloys. The energy above the hull mostly cancels these steps. A frozen 4f shell overstates the lanthanides' contraction. In our r²SCAN tests against measured cells, insulators' volumes were typically 2% too large with Pr or Nd and 1 to 2% too small with Dy to Tm, against 0.5% too large with Y, La or Lu.", "Its gap is called direct or indirect in the zone of the magnetic cell, which is twice as large as the crystal's primitive cell and folds its bands.", "In our tests on oxides, the gap in r²SCAN with a U missed measured ones by 0.5 eV on average, and was about as often too wide as too narrow.", "Its values with spin–orbit coupling are our DFT code's without it, plus the changes that VASP finds in r²SCAN+U, since our DFT code can't add it with our PAW files that hold 4f electrons in the core.", "r²SCAN+U can choose the wrong magnetic order, or give one to a crystal that really has none."], "caution": "Some of these results are doubtful; see the notes after them.", "structure": {"cell": {"a": 5.44, "b": 5.801, "c": 9.505, "beta": 124.87}, "sites": [["Nd", "4e", 0.2695, 0.067, 0.7501], ["Co", "2a", 0, 0, 0], ["Pt", "2d", 0.5, 0, 0.5], ["O", "4e", 0.151, 0.0314, 0.2511], ["O", "4e", 0.2469, 0.6953, 0.0498], ["O", "4e", 0.363, 0.2047, 0.0524]], "relaxed_in": "r²SCAN+U (U = 2.3 eV on Co)", "before_relaxation": {"source": "a calculated one from the Open Quantum Materials Database", "space_group": "P2_1/c", "cell": {"a": 5.442, "b": 5.792, "c": 9.457, "beta": 124.98}, "sites": [["Nd", "4e", 0.2709, 0.07, 0.7501], ["Co", "2a", 0, 0, 0], ["Pt", "2d", 0.5, 0, 0.5], ["O", "4e", 0.1443, 0.0298, 0.2485], ["O", "4e", 0.2446, 0.6958, 0.0506], ["O", "4e", 0.3651, 0.2014, 0.053]]}}, "values": {"formation_energy_eV_per_atom": -2.435, "energy_above_hull_meV_per_atom": 0, "band_gap_eV": 2.26, "gap_is_direct": false, "least_direct_gap_eV": 2.32, "density_g_per_cm3": 8.62, "volume_Å3_per_atom": 12.3, "magnetic_order_without_4f_moments": "antiferromagnetic", "kind_of_order_is_decided_in_this_method": true, "net_moment_without_4f_moments_μB_per_formula_unit": 0.0, "formation_energy_with_spin_orbit_eV_per_atom": -2.432, "band_gap_with_spin_orbit_eV": 2.22, "dimensions_of_bonding": 3, "is_polar": false, "nearest_neighbours_Å": {"Pt–O": 2.02, "Co–O": 2.04, "Nd–O": 2.35}, "neighbours": {"Nd": "8 O at 2.35 to 2.73 Å [1 more O at 3.21 Å]", "Co": "6 O (2 at 2.04, 2 at 2.10 and 2 at 2.11 Å) [CoO₆ octahedron]", "Pt": "6 O (2 at 2.02 and 4 at 2.04 Å) [PtO₆ octahedron]", "O1": "1 Pt at 2.02 Å, 1 Co at 2.04 Å (Pt–O–Co 147°) and 2 Nd at 2.35 and 2.42 Å", "O2": "1 Pt at 2.04 Å, 1 Co at 2.10 Å (Pt–O–Co 148°) and 3 Nd (1 at 2.39, 1 at 2.59 and 1 at 2.72 Å)", "O3": "1 Pt at 2.04 Å, 1 Co at 2.11 Å (Pt–O–Co 147°) and 3 Nd (1 at 2.39, 1 at 2.58 and 1 at 2.73 Å)"}, "shortest_distances_of_other_pairs_Å": {"Nd–Pt": 3.18, "Nd–Co": 3.18, "Nd–Nd": 3.83, "Co–Pt": 3.9}, "lowest_mixture_of_other_formulas": [{"formula": "Nd4PtO7", "space_group": "P-1", "share_of_atoms": 0.4, "formation_energy_eV_per_atom": -3.219, "structure_is_by_analogy": true}, {"formula": "Nd2Pt2O7", "space_group": "Fd-3m", "share_of_atoms": 0.367, "formation_energy_eV_per_atom": -2.214, "structure_is_from": "the Materials Project"}, {"formula": "Co3O4", "space_group": "Fd-3m", "share_of_atoms": 0.233, "formation_energy_eV_per_atom": -1.309, "structure_is_from": "the Materials Project"}], "energy_above_that_mixture_meV_per_atom": -30}, "notes_on_the_results": {"notes": ["Through its 8 O, Nd shares faces with 1 Co and 1 Pt, edges with 4 Nd, 2 Co and 2 Pt, and corners with 6 Nd, 1 Co and 1 Pt. Through its 6 O, Co shares faces with 2 Nd, edges with 4 Nd, and corners with 2 Nd and 6 Pt. Through its 6 O, Pt shares faces with 2 Nd, edges with 4 Nd, and corners with 2 Nd and 6 Co.", "Occupations of the d shells' natural orbitals, out of 1 for each spin, with U = 2.3 eV on Co: Co, majority 1.00 × 3, 0.98 × 2 and minority 0.98 × 2, 0.14, 0.12, 0.06.", "The electrons with a U may settle in several states, and this is the lowest that a search found in this cell.", "In VASP's r²SCAN+U, the gap with spin–orbit coupling is 2.12 eV, against 2.16 eV without it. VASP's runs for spin–orbit coupling didn't start from its filling of the orbitals, and with a U they may have ended in others."]}, "run_times": {"relaxation_and_ground_state": ["The learned potential PET-OMat, first guess at the structure, which DFT may not use (20 atoms): 7 s on 4 vCPUs (Intel Xeon).", "Our DFT code, r²SCAN+U single point, 8 runs (20 atoms): from 16 s (36 k-points, light settings) to 41 s (36 k-points, spin-polarised) on 4 vCPUs (AMD EPYC), summing to 3.7 min.", "Our DFT code, r²SCAN+U single point, 11 runs (spin-polarised): from 10 s (20 atoms, 36 k-points, light settings) to 65 s (40 atoms, 80 k-points) on 16 vCPUs (AMD EPYC), summing to 5.2 min.", "Our DFT code, r²SCAN+U search for the lowest filling of the orbitals, 2 runs (spin-polarised, light settings): 40 s (40 atoms, 9 k-points) and 2.3 min (20 atoms, 12 k-points) on 4 vCPUs (AMD EPYC).", "Our DFT code, r²SCAN+U relaxation (20 atoms, 36 k-points, spin-polarised, 6 steps): 18 s on 16 vCPUs (AMD EPYC).", "Our DFT code, r²SCAN+U single point with band energies, 3 runs (40 atoms, 80 k-points, spin-polarised): from 61 s (bands at 10 k-points) to 87 s (bands at 62 k-points) on 16 vCPUs (AMD EPYC), summing to 3.5 min."]}}